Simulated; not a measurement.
{"formula": "SrY2S4", "space_group": "Pnma", "property": "Seebeck coefficient against doping and temperature", "of": {"carriers": "electrons"}, "method": {"name": "Boltzmann equation at a constant relaxation time, on HSE06's bands with spin–orbit coupling, as our own script fitted them to its levels and r²SCAN's", "program": "The DFT code and BoltzTraP2 26.3.1", "known_error": "In our only tests with gaps over 1 eV in r²SCAN, on three oxides and TiCoSb, whose gaps reach 2.2 eV, it fell short of all 14 measured coefficients, typically by a third. Our checks add no k-points between the lines that a note describes, so a value can occasionally be off by several times what they show, above all where many bands cross near an edge, as in a supercell."}, "notes": ["Each mass is that of one parabolic band with as many electrons and the same conductivity or Seebeck coefficient.", "The values without an axis are for grains of all orientations side by side.", "While one sign of carrier conducts, the coefficient depends on how the relaxation time changes with energy, and not on its length. The second set of values has scattering in proportion to the density of states, which in doped crystals missed measurements by more, nearly always falling short, and sometimes had the wrong sign.", "The highest power factor is sought among the dopings of 10¹⁷ to 10²¹ per cm³ that give the coefficient the carriers' own sign, and leave the Fermi level within 0.5 eV of the gap.", "Doping only moves the Fermi level in the static crystal's bands, which is crude at 10²¹ per cm³. Phonon drag and polarons are left out, and whether the crystal can be so doped or so heated isn't calculated.", "The remaining notes are on the crystal's structure and ground state.", "The gap in r²SCAN is typically 20 to 30% too narrow, by our tests."], "caution": "Some of these results are doubtful; see the notes after them.", "values": {"net_doping_per_cm3": [1e+18, 1e+19, 1e+20, 1e+21], "seebeck_coefficient_microvolt_per_K": {"300 K": [-428, -236, -82, null], "600 K": [-520, -324, -145, -42], "900 K": [-574, -377, -190, -65]}, "seebeck_coefficient_with_scattering_by_density_of_states_microvolt_per_K": {"300 K": [-382, -192, -53, null], "600 K": [-470, -274, -102, 4], "900 K": [-520, -324, -139, -1]}, "seebeck_coefficient_by_axis_microvolt_per_K": {"a": {"300 K": [-427, -235, -82, null], "600 K": [-518, -322, -143, -36], "900 K": [-571, -374, -186, -55]}, "b": {"300 K": [-428, -236, -82, null], "600 K": [-520, -324, -145, -48], "900 K": [-577, -379, -193, -74]}, "c": {"300 K": [-429, -236, -83, null], "600 K": [-521, -325, -146, -28], "900 K": [-572, -375, -186, -44]}}, "conductivity_over_relaxation_time_1e18_per_ohm_m_s": {"300 K": [0.052, 0.52, 4.9, null], "600 K": [0.05, 0.5, 4.8, 35], "900 K": [0.048, 0.47, 4.6, 34]}, "conductivity_over_relaxation_time_by_axis_1e18_per_ohm_m_s": {"a": {"300 K": [0.026, 0.26, 2.5, null], "600 K": [0.025, 0.25, 2.4, 15], "900 K": [0.024, 0.23, 2.3, 15]}, "b": {"300 K": [0.088, 0.87, 8.4, null], "600 K": [0.084, 0.84, 8.1, 66], "900 K": [0.081, 0.81, 7.8, 64]}, "c": {"300 K": [0.041, 0.41, 3.9, null], "600 K": [0.04, 0.4, 3.9, 24], "900 K": [0.038, 0.38, 3.7, 23]}}, "fermi_level_above_the_conduction_band_bottom_eV": {"300 K": [-0.06, 0.0, 0.12, null], "600 K": [-0.18, -0.06, 0.1, 0.49], "900 K": [-0.32, -0.14, 0.07, 0.47]}, "conductivity_mass_in_electron_masses": {"300 K": [0.54, 0.55, 0.57, null], "600 K": [0.57, 0.57, 0.59, 0.8], "900 K": [0.59, 0.6, 0.61, 0.82]}, "seebeck_mass_in_electron_masses": {"300 K": [0.6, 0.6, 0.62, null], "600 K": [0.61, 0.62, 0.63, 0.7], "900 K": [0.62, 0.63, 0.63, 0.73]}, "highest_power_factor_over_relaxation_time_1e10_W_per_m_K2_s": {"300 K": 3.6, "600 K": 10, "900 K": 18}, "doping_at_that_power_factor_per_cm3": {"300 K": 4e+19, "600 K": 1e+20, "900 K": 2e+20}, "seebeck_coefficient_at_that_power_factor_microvolt_per_K": {"300 K": -132, "600 K": -135, "900 K": -141}, "gap_of_these_bands_eV": 2.75}, "structure": {"cell": {"a": 12.039, "b": 3.992, "c": 14.347}, "sites": [["Sr", "4c", 0.2419, 0.25, 0.162], ["Y", "4c", 0.0666, 0.25, 0.3894], ["Y", "4c", 0.0817, 0.25, 0.8994], ["S", "4c", 0.0866, 0.25, 0.578], ["S", "4c", 0.2933, 0.25, 0.8257], ["S", "4c", 0.3707, 0.25, 0.5275], ["S", "4c", 0.4763, 0.25, 0.2842]], "relaxed_in": "r²SCAN", "starting_structure": "a calculated one from the Materials Project"}, "ground_state": {"method": "r²SCAN", "program": "dft", "energy_above_hull_meV_per_atom": 0, "magnetic_order": "none"}, "notes_on_the_results": {"notes": ["The bands are r²SCAN's, corrected by a fit to HSE06's own levels at 34 k-points. Near the edges the fit misses a point that is left out of it by about 1 meV, on average.", "The bands have a gap of 2.75 eV, against a gap of 2.23 eV in r²SCAN with spin–orbit coupling.", "The sums count the calculated bands' states within 1.2 eV of the band edges, with BoltzTraP2's limit on the Fermi function's argument (fd._FD_XMAX) set to 60. For the second set, our script finds the mean squared velocity at each energy in bins of 0.005 meV, on up to eight randomly shifted k-meshes.", "BoltzTraP2 interpolated the bands from 351 k-points that symmetry leaves distinct, and misses further points near the edges by about 1 meV. The crystal's lattice planes lie up to 14.3 Å apart, so each k-point near a band edge was put on a line of 16 across the zone, at right angles to those planes. As a check, the sums were repeated with lines of half as many, and with a Fourier series that is smoother from one line to the next, each time with other random shifts. That changes the given tables of Seebeck coefficients and conductivities by 5% or less, with a coefficient's size taken as at least 86 μV/K and at most 500.", "A null Seebeck coefficient at one doping is where the Fermi level would lie over 0.5 eV beyond the gap, which wasn't calculated."]}, "run_times": {"this_property": ["r²SCAN+SOC single point with band energies, 5 runs (28 atoms, 12 k-points): from 23 s (bands at 4 k-points) to 90 s (bands at 57 k-points) on 16 vCPUs (AMD EPYC), summing to 5.2 min.", "Gaussian-process model of a hybrid's correction to the bands, 3 runs: 1 to 2 s each on 4 vCPUs (Intel Xeon), summing to 5 s.", "HSE06+SOC single point with band energies, 4 runs (28 atoms, 6 k-points, light settings): from 2.3 min (bands at 6 k-points) to 3.0 min (bands at 9 k-points) on 32 vCPUs (AMD EPYC), summing to 11 min.", "r²SCAN+SOC single point with band energies, 4 runs (28 atoms, 12 k-points, bands at 59 k-points): 87 s to 2.4 min each on 16 vCPUs (Intel Xeon), summing to 8.2 min.", "BoltzTraP2, band interpolation and Boltzmann transport, 3 runs (28 atoms, 24 bands): from 14 s (186 irreducible k-points) to 26 s (351 irreducible k-points) on 4 vCPUs (AMD EPYC), summing to 64 s.", "Together these used 9.3 vCPU-hours."]}}